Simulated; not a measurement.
{"formula": "BaSrMgP2", "space_group": "Cmc2_1", "property": "dielectric response", "method": {"name": "r²SCAN perturbation theory for the field, and r²SCAN+rVV10 finite displacements for the vibrations, at 0 K", "program": "dft", "known_error": "In our tests against measurements, in r²SCAN, electronic permittivities of main-group and closed-shell compounds were typically 4% too high (65 crystals), and static ones under 20 were 4% off (85, mostly measured at room temperature)."}, "notes": ["In our tests on crystals that have gaps under 1.5 eV and no Pb or Bi, the electronic permittivity was up to 40% off.", "The indices and the reflectance, at normal incidence, hold well below the gap and above the vibrations, and the polarisability is by Clausius and Mossotti's relation. A single permittivity is a mean over directions, and the single index and the reflectance follow from the mean electronic permittivity. The principal indices are listed lowest first, and the birefringence is their spread.", "Tensors have x along a and y in the plane of a and b, and a Born tensor is that of the atom at its site's listed position, with a row for each direction of the field. An element's sites are numbered in the structure's order.", "The listed frequencies are harmonic, at Γ and transverse, with each degenerate set given once. Stability away from Γ wasn't calculated.", "The static permittivity is for a cell that keeps its shape, so it leaves out any part from a piezoelectric strain.", "The remaining notes are on the crystal's structure and ground state.", "The gap in r²SCAN+rVV10 is typically 20 to 30% too narrow, by our tests."], "caution": "Some of these results are doubtful; see the notes after them.", "structure": {"cell": {"a": 4.42, "b": 17.107, "c": 7.478}, "sites": [["Ba", "4a", 0, 0.203, 0], ["Sr", "4a", 0, 0.0341, 0.3181], ["Mg", "4a", 0, 0.4084, 0.1675], ["P", "4a", 0, 0.1631, 0.5862], ["P", "4a", 0, 0.445, 0.5211]], "relaxed_in": "r²SCAN+rVV10", "starting_structure": "a calculated one from the Open Quantum Materials Database"}, "values": {"static_permittivity": 14.8, "electronic_permittivity": 7.21, "ionic_permittivity": 7.57, "refractive_index": 2.69, "principal_refractive_indices": [2.67, 2.689, 2.699], "birefringence": 0.028, "reflectance_below_the_gap": 0.209, "electronic_polarisability_Å3_per_formula_unit": 22.8, "static_permittivity_tensor": [[14.3, 0, 0], [0, 15.5, 0], [0, 0, 14.5]], "electronic_permittivity_tensor": [[7.23, 0, 0], [0, 7.13, 0], [0, 0, 7.28]], "born_charges_e": [{"site": "Ba", "mean": 2.54, "tensor": [[2.38, 0, 0], [0, 3.08, 0.51], [0, 0.48, 2.17]]}, {"site": "Sr", "mean": 2.1, "tensor": [[2.28, 0, 0], [0, 1.63, 0.1], [0, 0.12, 2.38]]}, {"site": "Mg", "mean": 1.72, "tensor": [[1.93, 0, 0], [0, 1.58, 0.07], [0, -0.05, 1.64]]}, {"site": "P1", "mean": -3.17, "tensor": [[-3.29, 0, 0], [0, -3.27, 0.05], [0, 0.06, -2.97]]}, {"site": "P2", "mean": -3.19, "tensor": [[-3.31, 0, 0], [0, -3.03, -0.41], [0, -0.15, -3.22]]}], "infrared_active_frequencies_cm-1": [74, 76, 85, 91, 99, 123, 137, 150, 162, 172, 179, 202, 203, 209, 230, 242, 244, 251, 261, 281, 301, 312], "permittivity_that_each_adds": [0.29, 0.13, 0.01, 0.02, 0.04, 0.43, 0.08, 1.37, 0.9, 0.75, 0.0, 0.23, 0.05, 0.79, 1.02, 0.13, 0.22, 0.04, 0.0, 0.51, 0.03, 0.54], "other_optical_frequencies_cm-1": [66, 113, 163, 202, 312], "highest_polar_longitudinal_frequency_cm-1": 357}, "ground_state": {"method": "r²SCAN+rVV10", "program": "dft", "energy_above_hull_meV_per_atom": 0, "magnetic_order": "none"}, "notes_on_the_results": {"notes": ["The least direct gap is only 1.49 eV in r²SCAN+rVV10, whose gaps are usually too narrow, so the electronic permittivity and the figures that grow with it may be too large. In our tests r²SCAN's ε∞ was 7% above measurement in GaAs, but 29% in Cu₂O, whose band edge has d states.", "Of the 7.57 that the ions add to the mean permittivity, 1.37 comes from the vibration at 150 cm⁻¹ (kinetic energy 58% P, 23% Sr and 12% Mg), 1.02 from that at 230 cm⁻¹ (65% P and 31% Mg) and 0.90 from that at 162 cm⁻¹ (54% P, 20% Sr, 15% Mg and 11% Ba). The lowest vibration that adds 0.1 or more is at 74 cm⁻¹ (51% Ba and 39% Sr), and adds 0.29. The polar vibrations' mean frequency, weighted by what each adds and taken over inverse squares, is 159 cm⁻¹.", "The lowest optical vibration's kinetic energy is 98% Ba, and the highest one's 64% Mg and 35% P."]}, "run_times": {"this_property": ["r²SCAN+rVV10 finite-difference Γ-point phonons with their ground state (10 atoms, 120 k-points): 1.9 min on 16 vCPUs (AMD EPYC).", "r²SCAN DFPT permittivity and Born charges with their ground state (10 atoms, 120 k-points, further k-points of its own for the field's response): 39 s on 16 vCPUs (AMD EPYC).", "Together these used 42 vCPU-minutes."]}}